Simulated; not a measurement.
{"formula": "Mg2Zn2As3", "space_group": "C2/m", "property": "spin–orbit splittings at the band edges", "method": {"name": "r²SCAN with spin–orbit coupling", "program": "dft", "known_error": "In our tests on 11 semiconductors with no atom heavier than tellurium, r²SCAN's split-off energies were typically 5% under the measured ones (in Carrier and Wei, arXiv:cond-mat/0403409), while its gaps are usually too narrow, and its spin splittings have had only one test against measurement (Sakano et al., arXiv:1205.3005)."}, "notes": ["The bands, and so the gap, were made self-consistent with spin–orbit coupling, with no atom moved.", "The crystal has an inversion, which with time reversal keeps every level twofold, so no band's spins are split.", "Coordinates of k are in the reciprocal axes of the conventional cell."], "caution": "The crystal's structure or ground state is in some doubt; see the notes after the results.", "values": {"r²SCAN_gap_without_the_coupling_eV": 0.29, "r²SCAN_gap_with_the_coupling_eV": 0.28, "valence_top_at": "near k = (0, 0, 0.21)", "conduction_bottom_at": "zone-boundary point k = (1, 0, −0.5)", "valence_spin_splitting_meV": 0, "valence_spin_splitting_coefficient_α_eV_Å": 0, "conduction_spin_splitting_meV": 0, "conduction_spin_splitting_coefficient_α_eV_Å": 0}, "structure": {"cell": {"a": 15.136, "b": 4.046, "c": 10.879, "beta": 124.88}, "sites": [["Mg", "4i", 0.1448, 0, 0.4865], ["Mg", "4i", 0.2359, 0, 0.8222], ["Zn", "4i", 0.0695, 0, 0.1474], ["Zn", "4i", 0.4372, 0, 0.1877], ["As", "4i", 0.1366, 0, 0.9828], ["As", "4i", 0.3572, 0, 0.6918], ["As", "4i", 0.4041, 0, 0.3871]], "relaxed_in": "r²SCAN", "starting_structure": "a guess, made by putting other elements into another crystal's structure, and relaxing or resizing it with learned potentials"}, "ground_state": {"method": "r²SCAN", "program": "dft", "energy_above_hull_meV_per_atom": 62, "magnetic_order": "none"}, "notes_on_the_results": {"notes": ["Without the coupling, neither edge is a threefold level that lies clear of the other bands, so no split-off energy is given.", "The remaining notes are on the crystal's structure and ground state.", "In r²SCAN, a gap as narrow as this crystal's is often half the real one, or less."]}, "run_times": {"this_property": ["r²SCAN+SOC single point with band energies (14 atoms, 81 k-points, with a search for the band edges over many further k-points): 21 s on 16 vCPUs (Intel Xeon)."]}}